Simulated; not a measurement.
{"formula": "TiIr6Ga5", "space_group": "Immm", "property": "orbital make-up of the electronic states", "method": {"name": "r²SCAN, with Löwdin's projections of the states", "program": "our DFT code", "known_error": "In our tests on 61 crystals, our DFT code and VASP agreed within 0.05 eV on a centre and 1 point on a share nine times in ten, but another choice of orbitals often changes a share by 10 to 60% of itself, and typically moves a centre by 0.1 eV, or by 0.3 for an early metal's d and 0.7 for a metal's p."}, "notes": ["Our DFT code projects the states on free atoms' orbitals, made orthogonal by Löwdin's method, and our own script averages over energy, so counts and shares are approximate.", "A shell's centre is the mean energy of the middle 80% of its filled states, over all its element's atoms, and its marks are the means around their 10% and 90% points. Its count includes its share of the bonds, so a formally empty shell has one too.", "Energies are from the Fermi level, and states are counted down to −12 eV, or −17 for Ti 3d, Ga 4s and Ga 4p. A shell may have gaps between its marks, so its centre is a mean and needn't be a level. Weight in a distant band can pull a mark far out, and the centre too.", "Densities of states are of both spins, and are converged to about 5%, except beside narrow peaks and in dips. Those at the Fermi level are averaged over about 0.1 eV, so beside a steep edge they take in its tail.", "The rest of the states lies in shells that aren't named, such as most elements' outer s, or in no orbital, as between the atoms. Most metals' empty p shells aren't projected on, so their neighbours' counts and shares take in part of that weight.", "These states are calculated without spin–orbit coupling, which would split Ir 5d."], "values": {"filled_shells": {"Ti 3d": {"electrons_per_atom": 2.7, "centre_eV": -3.39, "lower_mark_eV": -6.1, "upper_mark_eV": -1.0}, "Ir 5d": {"electrons_per_atom": 8.1, "centre_eV": -3.33, "lower_mark_eV": -6.0, "upper_mark_eV": -1.3}, "Ga 4s": {"electrons_per_atom": 1.0, "centre_eV": -8.4, "lower_mark_eV": -10.9, "upper_mark_eV": -4.4}, "Ga 4p": {"electrons_per_atom": 2.2, "centre_eV": -5.1, "lower_mark_eV": -9.2, "upper_mark_eV": -1.8}}, "states_at_the_fermi_level_per_eV_per_atom": 0.27, "mean_states_per_eV_per_atom_in_ranges_from_the_fermi_level": {"−1.5 to 0 eV": 0.44, "−0.3 to 0 eV": 0.33, "0 to 0.3 eV": 0.24, "0 to 1.5 eV": 0.51}, "shares_at_the_fermi_level_percent": {"Ir 5d": 57, "Ga 4p": 15, "Ti 3d": 12, "Ga 4s": 5, "the rest": 11}, "states_at_the_fermi_level_per_eV_per_atom_of_its_element": {"Ti 3d": 0.4, "Ir 5d": 0.31, "Ga 4s": 0.03, "Ga 4p": 0.1}}, "structure": {"cell": {"a": 4.132, "b": 6.578, "c": 12.385}, "sites": [["Ti", "2a", 0, 0, 0], ["Ir", "4h", 0, 0.2428, 0.5], ["Ir", "8l", 0, 0.252, 0.1676], ["Ga", "2d", 0.5, 0, 0.5], ["Ga", "4i", 0, 0, 0.3316], ["Ga", "4j", 0.5, 0, 0.1616]], "relaxed_in": "r²SCAN", "starting_structure": "a calculated one from the Alexandria database"}, "ground_state": {"method": "r²SCAN", "program": "our DFT code", "energy_above_hull_meV_per_atom": 34, "magnetic_order": "none"}, "notes_on_the_results": {"notes": ["Within 1.5 eV of the Fermi level the density of states, per eV and atom and averaged over about 0.1 eV, is highest (0.97) at the lower end of that range. Within 1.5 eV of the Fermi level it is lowest (0.22) at +0.25 eV."]}, "run_times": {"this_property": ["Our DFT code, r²SCAN single point with density of states (12 atoms, 9×9×9 k-mesh, 17×17×17 k-mesh for the density of states): 57 s on 16 vCPUs (AMD EPYC)."]}}